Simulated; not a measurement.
{"formula": "SiO2", "space_group": "P3_221", "property": "point defect", "of": {"defect": "interstitial Na"}, "method": {"name": "DD-RSH-CAM supercell at one k-point, with the atoms relaxed from where r²SCAN left them after a search in PBEsol, and corrected for its size, with r²SCAN's changes of energy in a larger supercell of 162 atoms", "program": "VASP 6.6.1, with our DFT code for the band gap and the permittivities, and pydefect 0.10.1 for the correction", "known_error": "This sort of defect wasn't checked systematically, but donors' levels deeper than 0.1 eV were 0.4 eV from measured ones on average, and anion vacancies' 0.2 eV; those tests had no larger supercell and no relaxation in the hybrid. This method failed a later check on impurities of many sorts, though it would have passed without the cases in Ge. It missed 6 of 24 measured levels, and we allowed at most a fifth. With each missed one put at a band edge, it was off by 19% of the gap on average, and a guess of mid-gap by 28%. That leaves out 82 more, which it hadn't settled or hadn't been run for. Of the 17 in hosts other than Ge it missed 3, and was off by 14%, against that guess's 25%."}, "notes": ["Charges from +1 to −1 were calculated, in a supercell of 72 atoms whose images lie 9.8 Å apart. There, at one mean-value k-point, away from Γ, VASP relaxed nine defect structures with PBEsol, and then, with r²SCAN, the best at each charge that the defect held. A relaxation stops, often at its first step in the second functional, once it is predicted to gain under 4 meV more in the first or 8 meV in the second, and that gain is counted. One that runs out of steps may have up to 50 meV left. The size correction (after Kumagai and Oba) uses a static permittivity of 4.4 to 4.6 by axis.", "Only the nearest neighbours are listed, so longer bonds may be left out.", "In our tests on nine oxides of Zn, Cd or main-group metals, DD-RSH-CAM's gap was always wider than the measured one, by 0.7 eV on average. So this gap may be too wide, and levels may lie nearer one edge or both than is given.", "The remaining notes are on the crystal's structure and ground state.", "The gap in r²SCAN is typically 20 to 30% too narrow, by our tests."], "structure": {"cell": {"a": 4.923, "c": 5.418}, "sites": [["Si", "3a", 0.4693, 0, "2/3"], ["O", "6c", 0.1448, 0.7315, 0.5483]], "relaxed_in": "r²SCAN", "starting_structure": "a measured one from the Crystallography Open Database"}, "values": {"host_band_gap_eV": 10.94, "stable_charges": [1, 0], "further_charges_may_be_stable": true, "transition_levels": [{"charges": "+1/0", "above_valence_band_eV": 9.74, "below_conduction_band_eV": 1.2}], "capture_of_a_carrier": {"charge_before": 0, "captures": "hole", "zero_phonon_line_eV": 9.74, "relaxation_energy_eV": 3.58, "mean_phonon_energy_meV": 66, "huang_rhys_factor": 54.6, "classical_barrier_to_nonradiative_capture_eV": 2.65, "emission_peak_if_radiative_eV": 6.16, "emission_width_at_300_K_eV": 1.24}}, "ground_state": {"method": "r²SCAN", "program": "our DFT code", "energy_above_hull_meV_per_atom": 0, "magnetic_order": "none"}, "notes_on_the_results": {"notes": ["VASP then relaxed the perfect cell and two of the defect's structures in DD-RSH-CAM, on the same lattice. The perfect cell's atoms moved by up to 0.12 Å, which gained 1.12 eV, and the defect's structures were given the same moves beforehand. The valence-band top is the perfect cell's highest level, moved by r²SCAN's step from its k-point to the true top. The gap of 10.94 eV is DD-RSH-CAM's by our DFT code on r²SCAN's structure, plus the 0.09 eV by which relaxing widened it at the cell's k-point. DD-RSH-CAM's share of exact exchange falls from 100% at short range to 42% at long range, which is the inverse of the crystal's electronic permittivity, and is half way between at 0.3 Å.", "With r²SCAN, VASP also relaxed the states that are stable or nearly so in a larger supercell, of 162 atoms whose images lie 13.8 Å apart, and corrected them likewise. That changed their energies by +0.06 eV at +1 and −0.04 eV at 0. DD-RSH-CAM wasn't run in that cell, and its energies at those charges are given the same changes.", "As the Fermi level rises through the gap, the defect's charge goes from +1 to 0. (+1/0) lies 9.74 eV above the valence-band top and 1.20 eV below the conduction-band bottom. No negative state was found to be stable in the gap (but no starting structure put a second electron into the first one's distortion).", "Counting from the valence-band top, the study from r²SCAN's energies, in HSE06's gap of 7.8 eV, has (+1/0) at 6.30 eV. That puts (+1/0) 1.48 eV below HSE06's conduction-band bottom. That study's energy at a charge of 0 isn't plain r²SCAN's, whose self-interaction tends to spread a carrier. The trapped electron's energy is taken from its orbital, as calculated in the same structure without that carrier.", "At a charge of +1, it has 6 O at 2.17 to 2.45 Å. At a charge of 0, with one unpaired electron and 70% of the atoms' spin on one Si and one O, it has 6 O at 2.19 to 2.57 Å.", "The defect's own relaxation in DD-RSH-CAM gained 0.10 eV at +1 and 0.15 eV at 0. With self-interaction taken out, the study in r²SCAN traps an electron 1.48 eV from the conduction-band bottom, at a charge of 0. Methods can differ by half an eV or more on such a carrier, even on one structure.", "At a charge of 0 the defect can capture a hole from the valence-band top, which frees 9.74 eV. The atoms then move, by 6.3 amu^½ Å in mass-weighted distance, and give 3.58 eV to phonons, so the emission peaks at 6.16 eV. Of that relaxation, 0.36 eV is the correction for the cell's size, mostly for the ions' polarisation beyond it. The motion and its forces are only those within the cell. By the forces that set off that motion, the phonons' mean energy is 66 meV, and so the Huang–Rhys factor is 55. That makes the band 1.14 eV wide at half its height in the cold, and 1.24 eV at 300 K. The two states' parabolas cross 2.6 eV up, which is the classical barrier to capture without light. Any error in DD-RSH-CAM's gap passes into these energies. Stiff modes rule the phonons' mean energy, so the Huang–Rhys factor is a lower bound. This hybrid's light wasn't checked against measurement."]}, "run_times": {"this_property": ["Our DFT code, r²SCAN DFPT permittivity and Born charges with their ground state (9 atoms, 5×5×5 k-mesh, 5×5×5 k-mesh for the density and further k-points of its own for the field's response): 7 s on 4 vCPUs (AMD EPYC 9R45).", "Our DFT code, RPA@r²SCAN dielectric matrix at one q-point with its ground state (9 atoms, 9 k-points, 1,021 empty bands, 150 eV screening cutoff): 10 s on 16 vCPUs (AMD EPYC).", "Our DFT code, DD-RSH-CAM single point (9 atoms, 4×4×4 k-mesh): 12 s on 16 vCPUs (AMD EPYC).", "Our DFT code, DD-RSH-CAM's screened stand-in single point with band energies (9 atoms, 4×4×4 k-mesh, bands at 3 k-points): 17 s on 16 vCPUs (AMD EPYC).", "Our DFT code, r²SCAN single point (9 atoms, 5×5×5 k-mesh): 3 s on 4 vCPUs (AMD EPYC).", "Our DFT code, HSE06 single point with band energies (9 atoms, 4×4×4 k-mesh, bands at 3 k-points): 11 s on 16 vCPUs (AMD EPYC).", "Our DFT code, r²SCAN single point with band energies (9 atoms, 180 k-points, bands at 4 k-points): 4 s on 4 vCPUs (AMD EPYC).", "Our DFT code, r²SCAN DFPT Γ-point phonons, permittivity and Born charges with their ground state (9 atoms, 5×5×5 k-mesh, 5×5×5 k-mesh for the density and further k-points of its own for the field's response): 11 s on 16 vCPUs (AMD EPYC).", "pydefect, finite-size charge corrections, 21 runs: 2 to 4 s each on 4 vCPUs (AMD EPYC), summing to 53 s.", "Its runs, timed or not, include those on the perfect crystal, and the semilocal search for the defect's structures."]}}